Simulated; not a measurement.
{"formula": "LuNiC2", "space_group": "Amm2", "property": "the elastic constants, and the bulk, shear and Young's moduli, in a hybrid", "method": {"name": "small strains in a hybrid, starting from the crystal as relaxed in HSEsol", "program": "dft", "run_in": "HSEsol", "as_run": ["The DFT code strained the relaxed crystal in HSEsol. Its stresses are corrected for a coarse k-mesh by runs of r²SCAN. r²SCAN has next to no gap there, so a second coarse mesh checks that correction."], "by_quantity": ["bulk modulus: HSEsol, Hill's mean"], "in_general": "The crystal is strained slightly along each independent direction, in the hybrid that relaxed it and its own magnetic order. Each cell's atoms are relaxed on a coarse k-mesh, and r²SCAN's change of stress on a fine one corrects for that, except in a magnetic or correlated insulator, or where a strain nearly closes r²SCAN's gap. The moduli are Hill's means at 0 K. The DFT code relaxes the crystal and each strained cell's atoms, and gives the stresses. Our own scripts combine them and fit the constants.", "caveats": ["Those differ slightly, which adds to the error of any difference between the runs, and can by itself fail a check."]}, "values": {"bulk_modulus_in_GPa": 188, "shear_modulus_in_GPa": 120, "Young's_modulus_in_GPa": 297}, "structure": {"cell": {"a": 3.43, "b": 4.421, "c": 5.896}, "sites": [["Lu", "2a", 0, 0, 0], ["Ni", "2b", 0.5, 0, 0.3937], ["C", "4e", 0.5, 0.1542, 0.7]], "relaxed_in": "HSEsol", "starting_structure": "a calculated one from the Materials Project"}, "notes_on_the_results": {"notes": ["The DFT code strained the relaxed crystal in HSEsol. Its stresses are corrected for a coarse k-mesh by runs of r²SCAN. r²SCAN has next to no gap there, so a second coarse mesh checks that correction.", "Elastic constants in GPa (atoms relaxed under strains of about 2%, x along a and y in the plane of a and b): C₁₁ = 253, C₁₂ = 71.5, C₁₃ = 72.9, C₂₂ = 452, C₂₃ = 200, C₃₃ = 405, C₄₄ = 169, C₅₅ = 99.2, C₆₆ = 97.9.", "A polycrystal, by Hill's mean: bulk modulus 188 GPa, shear modulus 120 GPa, Young's modulus 297 GPa, Poisson's ratio 0.24.", "With 756 k-points on the coarse mesh in place of 729, the bulk and shear moduli are 188 and 120 GPa, and single strains' stiffnesses move by up to 1%.", "Held at HSEsol's lattice and not its own, and with its atoms relaxed, r²SCAN gives a bulk modulus of 195 GPa and a shear modulus of 117 GPa."], "on_the_method": {"caveats": ["With 756 k-points on the coarse mesh in place of 729, the bulk and shear moduli are 188 and 120 GPa, and single strains' stiffnesses move by up to 1%."]}}, "run_times": {"this_calculation": ["r²SCAN relaxation in a fixed cell for the elastic constants, 7 runs (4 atoms, 8,400 k-points, 5 steps): 2.0 to 4.9 min each on 16 vCPUs, summing to 22 min.", "HSEsol relaxation in a fixed cell for the elastic constants, 6 runs (4 atoms, 9×9×9 k-mesh): from 3.3 min to 11 min (both of those: 5 steps) on 16 vCPUs, summing to 44 min.", "r²SCAN single point for the elastic constants, 12 runs (4 atoms): from 16 s to 21 s (both of those: 756 k-points) on 4 vCPUs (Intel Xeon), summing to 3.6 min.", "r²SCAN single point for the elastic constants, 6 runs (4 atoms, 8,400 k-points): 33 to 75 s each on 16 vCPUs, summing to 4.2 min.", "HSEsol single point for the elastic constants, 6 runs (4 atoms, 756 k-points): 91 s to 3.0 min each on 16 vCPUs, summing to 13 min.", "Together these used 23 vCPU-hours."]}}